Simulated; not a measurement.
{"formula": "NpTaO4", "space_group": "P2/c", "property": "orbital make-up of the electronic states", "method": {"name": "r²SCAN+U (U = 1 eV on Np), with Löwdin's projections of the states", "program": "dft", "known_error": "We haven't tested it with a U on an f shell, and without a U another choice of orbitals often changes a share by 10 to 60% of itself, and typically moves a centre by 0.1 eV, or by 0.3 for an early metal's d and 0.7 for a metal's p."}, "notes": ["The DFT code projects the states on free atoms' orbitals, made orthogonal by Löwdin's method, and our own script averages over energy, so counts and shares are approximate.", "A shell's centre is the mean energy of the middle 80% of its filled states, over all its element's atoms, and its marks are the means around their 10% and 90% points. Its count includes its share of the bonds, so a formally empty shell has one too.", "What a shell has below the lowest energy that is counted, as in the 2s bands of N, O and F, is left out, so its count can be short.", "Energies are from the valence-band top, and states are counted down to −12 eV. A shell may have gaps between its marks, so its centre is a mean and needn't be a level. Weight in a distant band can pull a mark far out, and the centre too.", "The U lowers the filled states of the shell that it acts on and raises the empty ones, so these figures depend on its size.", "In reality the 5f states of Np are much changed by spin–orbit coupling and by correlation, which are left out, so their figures are only a rough guide.", "The shares of the highest filled and the lowest empty state are means over any states that are degenerate with them. Those within 0.3 eV can differ, since a flatter band nearby can outweigh that state.", "The rest of the states lies in shells that aren't named, such as most elements' outer s, or in no orbital, as between the atoms. Most metals' empty p shells aren't projected on, so their neighbours' counts and shares take in part of that weight.", "The d shell of Np is wide enough to take in part of the neighbours' states, so its weight in the filled states can be too high.", "These states are calculated without spin–orbit coupling, which would split Ta 5d.", "The remaining notes are on the crystal's structure and ground state.", "The ground state's moments on neptunium are the spins alone, without the orbital moments that spin–orbit coupling brings. The real moments on neptunium, and their order, may be quite different, or they may vanish.", "With spin–orbit coupling a gap in r²SCAN+U is usually too narrow, so it needn't be nearer the real one than the gap without.", "r²SCAN+U can choose the wrong magnetic order, or give one to a crystal that really has none."], "caution": "The crystal's structure or ground state is in some doubt; see the notes after the results.", "values": {"filled_shells": {"Np 6d": {"electrons_per_atom": 1.1, "centre_eV": -5.62, "lower_mark_eV": -7.2, "upper_mark_eV": -3.7}, "Np 5f": {"electrons_per_atom": 4.2, "centre_eV": -0.23, "lower_mark_eV": -2.4, "upper_mark_eV": -0.1}, "Ta 5d": {"electrons_per_atom": 2.3, "centre_eV": -6.25, "lower_mark_eV": -7.3, "upper_mark_eV": -4.2}, "O 2p": {"electrons_per_atom": 4.8, "centre_eV": -5.0, "lower_mark_eV": -7.0, "upper_mark_eV": -3.5}}, "shares_within_0.3_eV_of_the_valence_band_top_percent": {"Np 5f": 93, "O 2p": 4, "Ta 5d": 2, "Np 6d": 1, "the rest": 1}, "shares_within_0.3_eV_of_the_conduction_band_bottom_percent": {"Ta 5d": 66, "O 2p": 11, "Np 6d": 10, "Np 5f": 10, "the rest": 3}, "shares_of_the_highest_filled_state_percent": {"Np 5f": 92, "O 2p": 6, "Np 6d": 1, "the rest": 1}, "shares_of_the_lowest_empty_state_percent": {"Ta 5d": 67, "Np 6d": 16, "O 2p": 9, "Np 5f": 6, "the rest": 3}}, "structure": {"cell": {"a": 5.273, "b": 5.636, "c": 5.459, "beta": 97.13}, "sites": [["Np", "2e", 0, 0.2293, 0.25], ["Ta", "2f", 0.5, 0.681, 0.25], ["O", "4g", 0.2571, 0.0962, 0.6149], ["O", "4g", 0.2784, 0.4358, 0.9962]], "relaxed_in": "r²SCAN+U (U = 1 eV on Np)", "starting_structure": "a calculated one from the Open Quantum Materials Database"}, "ground_state": {"method": "r²SCAN+U", "program": "dft", "energy_above_hull_meV_per_atom": 0, "magnetic_order": "antiferromagnetic"}, "notes_on_the_results": {"notes": ["The remaining notes are on the crystal's structure and ground state.", "The electrons with a U may settle in several states, and this is the lowest that a search found in this cell."]}, "run_times": {"this_property": ["r²SCAN+U single point with density of states (12 atoms, 5×5×5 k-mesh, 1,100-point k-mesh for the density of states, spin-polarised): 2.3 min on 16 vCPUs (Intel Xeon)."]}}